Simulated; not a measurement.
{"formula": "Cu5Sb2", "space_group": "Ibam", "property": "relaxed structure and formation energy", "method": {"name": "r²SCAN", "program": "dft", "known_error": "On compounds other than oxides and halides in our tests, it missed measured formation enthalpies by 0.06 eV per atom and volumes by 1.6% on average. Its competing phases and elements may have used any of our builds. Put on one zero, their energies agreed within 0.13 meV per atom in nine of ten, but about one magnetic run in fifty ended in another state."}, "notes": ["A learned potential took the relaxation's first steps, and DFT finished it. No distortion of lower symmetry was looked for, except any that an order of spins or orbitals brings, so the crystal may be unstable against one.", "The values with spin–orbit coupling rest on a further run, with no atom moved. All the others leave it out.", "The hull is built from a list of measured and predicted phases of these elements, in the same method. Most of those were relaxed by a learned potential and then loosely by DFT, which in a few left the potential's cell as it was.", "In our tests the cohesive energies of 22 transition metals missed by 0.4 eV per atom on average, and a compound carries its elements' errors in proportion.", "The states at the Fermi level are averaged over about 0.1 eV.", "A label such as Cu1 counts that element's sites, in the structure's order.", "The formation energy is relative to fcc Cu and rhombohedral Sb.", "Our list of phases has no other structure of this formula, so none was compared."], "values": {"formation_energy_eV_per_atom": 0.094, "energy_above_hull_meV_per_atom": 94, "cohesive_energy_eV_per_atom": 3.41, "band_gap_eV": 0.0, "states_at_fermi_level_per_eV_per_atom": 0.3, "unenhanced_sommerfeld_coefficient_mJ_per_K2_per_mol_of_atoms": 0.7, "density_g_per_cm3": 8.73, "volume_Å3_per_atom": 15.26, "magnetic_order": "none", "formation_energy_with_spin_orbit_eV_per_atom": 0.097, "band_gap_with_spin_orbit_eV": 0.0, "states_at_fermi_level_with_spin_orbit_per_eV_per_atom": 0.29, "dimensions_of_bonding": 3, "is_polar": false, "nearest_neighbours_Å": {"Cu–Cu": 2.56, "Cu–Sb": 2.69}, "neighbours": {"Cu1": "8 Cu (2 at 2.64, 4 at 2.70 and 2 at 2.88 Å) and 4 Sb at 2.69 Å [cuboctahedron]", "Cu2": "7 Cu at 2.56 to 2.88 Å and 4 Sb at 2.71 Å", "Cu3": "6 Cu (2 at 2.56, 2 at 2.65 and 2 at 2.70 Å) and 5 Sb (2 at 2.76, 2 at 2.89 and 1 at 3.08 Å)", "Sb": "11 Cu at 2.69 to 3.08 Å"}, "shortest_distances_of_other_pairs_Å": {"Sb–Sb": 3.7}, "lowest_mixture_of_other_formulas": [{"formula": "Cu", "share_of_atoms": 0.714}, {"formula": "Sb", "share_of_atoms": 0.286}], "energy_above_that_mixture_meV_per_atom": 94}, "structure": {"cell": {"a": 6.376, "b": 11.618, "c": 5.766}, "sites": [["Cu", "4a", 0, 0, 0.25], ["Cu", "8g", 0, 0.227, 0.25], ["Cu", "8j", 0.2246, 0.3738, 0], ["Sb", "8j", 0.2071, 0.6116, 0]], "relaxed_in": "r²SCAN", "before_relaxation": {"source": "a guess, made by putting other elements into another crystal's structure, and relaxing or resizing it with learned potentials", "space_group": "Ibam", "cell": {"a": 6.269, "b": 11.918, "c": 5.716}, "sites": [["Cu", "4a", 0, 0, 0.25], ["Cu", "8g", 0, 0.2254, 0.25], ["Cu", "8j", 0.2215, 0.3788, 0], ["Sb", "8j", 0.2064, 0.6124, 0]]}}, "notes_on_the_results": {"notes": ["The relaxed crystal is itself among the listed phases, one built by analogy.", "No lower state came from starting with parallel spins.", "Its electrons could fill whole bands, but these overlap the next by at least 1.54 eV."]}, "run_times": {"relaxation_and_ground_state": ["The learned potential PET-MAD, first guess at the structure, which DFT may not use (14 atoms): 15 s on 4 vCPUs (AMD EPYC).", "r²SCAN single point, 4 runs (14 atoms): from 17 s (147 k-points, light settings) to 33 s (147 k-points, spin-polarised, light settings) on 4 vCPUs (Intel Xeon), summing to 1.7 min.", "r²SCAN single point (14 atoms, 432 k-points): 9 s on 16 vCPUs (Intel Xeon).", "r²SCAN relaxation, 2 runs (14 atoms): 13 s (432 k-points, 5 steps) and 22 s (200 k-points, 6 steps) on 16 vCPUs.", "r²SCAN single point with band energies (14 atoms, 240 k-points, bands at 171 k-points): 73 s on 16 vCPUs (Intel Xeon).", "r²SCAN single point with density of states (14 atoms, 5×5×5 k-mesh, 10×10×10 k-mesh for the density of states): 19 s on 16 vCPUs (Intel Xeon).", "r²SCAN+SOC single point with density of states (14 atoms, 5×5×5 k-mesh, 10×10×10 k-mesh for the density of states): 41 s on 16 vCPUs (AMD EPYC).", "Together these used 55 vCPU-minutes."]}}